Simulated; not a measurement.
{"material": "A free film of polar orthorhombic (Pca2₁) HfO2 with (001) faces, 6 layers of cations thick, with its lattice free, with 1 × (OH⁻ added on the polarisation's positive face and H⁺ added on its negative one) in the cell", "series": ["A free film of polar orthorhombic (Pca2₁) HfO2 with (001) faces, 6 layers of cations thick, with 1 × (OH⁻ added on the polarisation's positive face and H⁺ added on its negative one) in the cell. What changes is the strain.", "A free film of polar orthorhombic (Pca2₁) HfO2 with (001) faces, 6 layers of cations thick, with its lattice free. What changes is what cancels the polarisation's bound charge.", "A free film of a compound in the phase polar orthorhombic (Pca2₁) with (001) faces, 6 layers of cations thick, with its lattice free, with 1 × (OH⁻ added on the polarisation's positive face and H⁺ added on its negative one) in the cell. What changes is the compound."], "method": "Plane-wave PAW DFT in VASP 6.6.1, with static nuclei and a 600 eV cutoff, on a neutral periodic film of Hf12O25H2 with 14 Å of vacuum and a dipole correction. It was cut from the crystal's r²SCAN+rVV10 structure (indexed on a cell of 5.225, 5.015 and 5.038 Å at 90.0°, 90.0° and 90.0°), with a face of 5.015 × 5.225 Å at 90.0°. Energies are on a 2×2 k-mesh that is shifted off Γ. Levels are on a 2×2 one with Γ, which can miss a band's edge, and so are HSE06's energies, as differences from r²SCAN+rVV10's. One-shot HSE06 is HSE06's energy and levels on r²SCAN+rVV10's orbitals, without self-consistency. There is no vibrational energy, substrate or electrode. It began as the film that was found at that lattice with the help of the learned potential PET-MAD, whose search is in its own record, and r²SCAN+rVV10 then relaxed its atoms and its face's cell, with steps from PET-MAD. Areas are those before that, and its bonds are compared with the crystal's with that strain undone. Every atom was free, with no symmetry. The other functionals' values are single points on that structure and on its crystal's. By our own marks, a film keeps its phase if at most a twentieth of its middle layers' bonds break, as few are new, and as vectors they lie within 0.35 Å of the crystal's on average. A bond that moves by over 1.2 Å counts as broken.", "known_errors": ["We have no measured energy for this sort of ending.", "The crystals' ionisation energies in HSE06, one-shot or self-consistent, against 9 from photoemission on oxides and GaN: 7% off on average (our mark is 10%), and 3 are too large in size; the changes between them are 71% off (mark 50%), and 24 of 27 go the right way. This missed our marks.", "A search with twice the effort, from another seed, found a lower form, by over 0.02 J/m², in 3 of 34 films with an ending or moved ions that keep their phase. The largest gain was 0.09 J/m², or 8% of their mean surface energy.", "The records give the forms so found, but a film with no such start may have missed as much.", "With hydrogen on the faces, the levels depend on which of several nearly tied arrangements is lowest. In 33 of our first 94 watered films with several forms, those within 0.1 eV of each other differed by over 0.5 eV in the vacuum's step, and by up to 1.9 eV, or 30% of an ionisation energy.", "In PBEsol, Quantum ESPRESSO's energies for each area differ from VASP's by 1.1% on average, in 82 of our bare films.", "On average over the 348 of our bare HfO2 films that had both, one-shot HSE06 differs from self-consistent HSE06 by 0.3% in the energy for each area, +0.05 eV (+0.6%) in the ionisation energy and +0.13 eV (+2.5%) in the gap.", "Another code, our DFT code, with its own PAW files, puts the polar, antipolar and tetragonal crystals' r²SCAN+rVV10 energies over the monoclinic's within 2.1 meV per cation of VASP's, and within 3.5%."], "doubts": ["Some of these results are doubtful; see the notes after them."], "thickness_at_the_crystal's_density_nm": 1.51, "r²SCAN+rVV10_phase": "Of the 42 bonds that its middle has as cut, it has broken 0, and it has made 0 new. As vectors they lie 0.06 Å from the crystal's. The coordination there is 6.8. So it keeps its phase.", "energies": {"about": "The film's energy over that of its crystal and the gases, for the area of its two faces, so it's their mean. The cell takes up 1 H2O, as free molecules at 0 K.", "surface_energy_J_per_m2": {"r²SCAN+rVV10": 1.522, "r²SCAN": 1.325, "PBEsol": 1.227, "LDA": 1.32, "one-shot HSE06": 1.239, "HSE06": 1.235, "spread_as_percent_of_the_main_value": 19}, "the_compound's_usual_phase": "monoclinic (P2₁/c)", "the_film's_energy_over_that_phase's_crystal_and_the_gases_meV_per_cation": {"r²SCAN+rVV10": 459.7, "r²SCAN": 422.9, "PBEsol": 394.4, "LDA": 408.3, "one-shot HSE06": 409.6, "HSE06": 409.0}, "its_own_crystal's_part_of_that_meV_per_cation": {"r²SCAN+rVV10": 44.8, "r²SCAN": 61.7, "PBEsol": 60.0, "LDA": 48.6, "one-shot HSE06": 71.9, "HSE06": 72.4}, "energy_of_the_change_from_the_bare_film_eV": {"for": "each pair of charges", "r²SCAN+rVV10": -0.471, "r²SCAN": -0.095, "PBEsol": -0.233, "LDA": -0.884, "one-shot HSE06": 0.3, "HSE06": 0.307, "methods_agree_on_the_sign": "no"}}, "r²SCAN+rVV10_stress": {"principal_strains_percent": [1.17, -1.64], "energy_gained_by_freeing_the_lattice_meV_per_cation": 11.6}, "r²SCAN+rVV10_polarisation": {"the_crystal's_bound_charge_by_formal_charges": "0.91 e on each face of the cell (56 μC/cm²), positive on the bottom", "opposite_charge_of_the_moved_ions_e": 1, "cations'_mean_shift_against_the_anions_along_x_y_and_the_normal_A": {"in_the_crystal": [0.0, 0.0, -0.287], "in_the_film's_middle": [0.001, -0.002, -0.317]}, "about_that_shift": "The film's is the crystal's, plus the mean change in each middle cation's offset from the centre of the 8 anions that are its nearest in the unstrained crystal.", "that_shift_in_the_middle_along_the_crystal's_as_percent_of_it": 110}, "levels_eV": {"the_top's_vacuum_over_the_bottom's": {"r²SCAN+rVV10": -0.11, "r²SCAN": -0.11, "PBEsol": -0.13, "LDA": -0.13, "HSE06": -0.19}, "about_the_edges": "Against the vacuum beside each face. The film's own edges are its last filled and first empty levels, wherever in the film they lie. The crystal's edges are those of the bulk, placed by the mean potential at the middle layers' cations, so they leave out surface states and confinement.", "the_film's_own_edges": {"r²SCAN+rVV10": {"top": {"ionisation_energy": 6.35, "electron_affinity": 2.33}, "bottom": {"ionisation_energy": 6.48, "electron_affinity": 2.46}, "gap": 4.02}, "one-shot HSE06": {"top": {"ionisation_energy": 7.14, "electron_affinity": 1.96}, "bottom": {"ionisation_energy": 7.27, "electron_affinity": 2.09}, "gap": 5.18}, "HSE06": {"top": {"ionisation_energy": 7.1, "electron_affinity": 2.03}, "bottom": {"ionisation_energy": 7.29, "electron_affinity": 2.22}, "gap": 5.06}}, "the_crystal's_edges": {"r²SCAN+rVV10": {"top": {"ionisation_energy": 6.75, "electron_affinity": 1.74}, "bottom": {"ionisation_energy": 6.87, "electron_affinity": 1.87}, "gap": 5.01}, "one-shot HSE06": {"top": {"ionisation_energy": 7.5, "electron_affinity": 1.23}, "bottom": {"ionisation_energy": 7.63, "electron_affinity": 1.36}, "gap": 6.27}, "HSE06": {"top": {"ionisation_energy": 7.43, "electron_affinity": 1.25}, "bottom": {"ionisation_energy": 7.62, "electron_affinity": 1.45}, "gap": 6.18}}}, "r²SCAN+rVV10_structure": {"about": "Coordinations are Hoppe's effective ones, with their weighted bond lengths. An anion's charge is Bader's, with its hydrogens'. A face's anions are those down to 1.2 Å under its outer layer of cations.", "space_group_within_0.05_A": "P1", "its_cut_leaves_two_like_faces": false, "the_crystal": {"coordination": 6.8, "bond_A": 2.131, "bader_charge_e": 2.66, "anions": ["4 O on 3 cations at 2.10 Å, -1.32 e", "4 O on 4 cations at 2.17 Å, -1.34 e"]}, "layers_of_cations_from_the_top": {"coordination": [5.8, 6.7, 6.8, 6.8, 6.8, 5.6], "bond_A": [2.094, 2.129, 2.129, 2.129, 2.132, 2.077], "bader_charge_e": [2.62, 2.66, 2.66, 2.66, 2.66, 2.62]}, "spacings_between_them_A": [2.489, 2.535, 2.51, 2.514, 2.42], "their_changes_from_the_crystal's_percent": [-1.2, 0.6, -0.3, -0.2, -3.9], "each_face's_anions_and_any_foreign_ones_inside": {"top": ["1 O on 2 cations at 2.00 Å, -1.25 e", "2 O on 3 cations at 2.15 Å, -1.35 e", "1 OH on 2 cations at 2.17 Å, -0.68 e"], "bottom": ["2 O on 2 cations at 1.99 Å, -1.29 e", "1 O on 4 cations at 2.20 Å, -1.36 e", "1 OH on 2 cations at 2.22 Å, -0.70 e"]}, "cell_A": [[4.963, -0.058, 0.0], [-0.061, 5.254, 0.0], [0.0, 0.0, 29.9]], "fractional_positions": {"H": "0.5554 0.3850 0.7652; 0.2776 0.3935 0.2348", "O": "0.4730 0.2783 0.7425; 0.5160 0.7720 0.7385; 0.9251 0.3674 0.6809; 0.0606 0.8640 0.6790; 0.4496 0.2337 0.6578; 0.5373 0.7389 0.6543; 0.9190 0.1262 0.5939; 0.0752 0.6250 0.5932; 0.4555 0.2612 0.5735; 0.5423 0.7611 0.5725; 0.0775 0.8705 0.5103; 0.9219 0.3704 0.5094; 0.4538 0.2347 0.4893; 0.5437 0.7365 0.4876; 0.0832 0.6202 0.4272; 0.9169 0.1220 0.4260; 0.4529 0.2573 0.4053; 0.5459 0.7589 0.4026; 0.0808 0.8752 0.3463; 0.8988 0.3922 0.3463; 0.4310 0.2407 0.3232; 0.5266 0.7379 0.3142; 0.8697 0.1012 0.2754; 0.0617 0.6335 0.2583; 0.4203 0.2684 0.2388", "Hf": "0.7026 0.0182 0.6990; 0.2925 0.5400 0.6982; 0.7372 0.4591 0.6163; 0.2598 0.9643 0.6145; 0.2729 0.5317 0.5306; 0.7300 0.0308 0.5305; 0.7303 0.4610 0.4468; 0.2640 0.9641 0.4465; 0.2681 0.5315 0.3638; 0.7241 0.0350 0.3612; 0.2291 0.9690 0.2818; 0.7338 0.4463 0.2814"}}, "notes_on_the_results": {"doubts": ["The bare film leaves this phase, so the energy of the change from it includes that, and is only rough. "]}, "run_times": ["a crystal's r²SCAN+rVV10 relaxation in VASP, with steps from PET-MAD (12 atoms): 430 s on 8 vCPUs (AMD EPYC).", "a search of the faces with the learned potential PET-MAD, 5 runs (36 to 39 atoms): 210 to 597 s each on 16 vCPUs (AMD EPYC, Intel Xeon).", "a film's r²SCAN+rVV10 relaxation in VASP, with steps from PET-MAD, 15 runs (36 to 39 atoms): 497 to 2,202 s each on 16 vCPUs (AMD EPYC, Intel Xeon).", "relaxations with the learned potential PET-MAD, 3 runs (36 to 39 atoms): 20 to 85 s each on 8 vCPUs (AMD EPYC, Intel Xeon).", "a film's single points in VASP, in r²SCAN+rVV10, r²SCAN, PBEsol and the LDA, with Bader's charges by critic2, 2 runs (36 to 39 atoms): 505 to 740 s each on 16 vCPUs (AMD EPYC, Intel Xeon).", "a film's one-shot HSE06 single point in VASP, after one in r²SCAN+rVV10, 2 runs (36 to 39 atoms): 336 to 503 s each on 16 vCPUs (AMD EPYC).", "a film's HSE06 single point in VASP, after one in r²SCAN+rVV10, 2 runs (36 to 39 atoms): 1,820 to 2,296 s each on 32 vCPUs (AMD EPYC).", "a crystal's single points in VASP, in r²SCAN+rVV10, r²SCAN, PBEsol and the LDA, with Bader's charges by critic2, 2 runs (12 atoms): 144 to 257 s each on 8 vCPUs (AMD EPYC).", "a crystal's one-shot HSE06 single point in VASP, after one in r²SCAN+rVV10, 3 runs (12 atoms): 109 to 135 s each on 8 vCPUs (AMD EPYC).", "a crystal's HSE06 single point in VASP, after one in r²SCAN+rVV10 (12 atoms): 427 s on 16 vCPUs (AMD EPYC).", "a crystal's HSE06 single point in VASP, after one in r²SCAN+rVV10, 2 runs (12 atoms): 583 to 599 s each on 32 vCPUs (AMD EPYC).", "a crystal's r²SCAN+rVV10 relaxation in VASP, with steps from PET-MAD (12 atoms): 473 s on 16 vCPUs (AMD EPYC).", "a crystal's single points in VASP, in r²SCAN+rVV10, r²SCAN, PBEsol and the LDA, with Bader's charges by critic2 (12 atoms): 176 s on 16 vCPUs (AMD EPYC).", "a film's relaxation in VASP, with steps from PET-MAD, with no result: 3,354 s on 16 vCPUs (Intel Xeon).", "a molecule's r²SCAN+rVV10 relaxation in VASP, and its single points in the other functionals (3 atoms): 457 s on 16 vCPUs (AMD EPYC)."]}